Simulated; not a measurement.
{"subject": "A step of wet etching: the Sn–O bond of Sn(OH)₃–OSn(OH)₃, attacked in water by F⁻, with 2 further water molecules", "context": "The cluster is a free molecule that stands for one site of SnO₂, with no lattice to hold it. A metal starts with at most four neighbours here, fewer than it has in many solids, and so may react far more easily than its film. Its levels include its uptake of water, which is taken to be fast, so they aren't like for like with a nonmetal's. It can take up only the case's own few waters, which it shares with any second metal, so it may still have too few. The etchant is met in ammonium fluoride and buffered HF. Clusters and etchants are crossed systematically, so this needn't be a workable etch, and one step's rate isn't a film's etch rate.", "cluster_smiles": "[OH][Sn]([OH])([OH])[O:2][Sn:1]([OH])([OH])[OH]", "etchant_smiles": "[F-:3]", "numbered_atoms": "1 is the centre, 2 leaves it, and 3 or an atom like it attacks. Protons on N, O, S and halogens are free to move, so the names are of the starting forms.", "total_charge": -1, "method": {"search": "A learned potential (OrbMol-v2), with a correction for the solvent that we fitted to DFT, searched at random for the complexes, intermediates and saddles, with protons passing directly or by way of the other molecules. It kept only paths on which the named etchant breaks the named bond, though a water may bind the centre too, and which leave the cluster's other bonds whole. So an attack by another of the molecules, on another bond or on a capping group may be faster. It also left out structures with a further bridge to a metal, which can be much lower. Most of that search ran on a quicker network that we taught to copy the potential, which then refined the lowest. A second search tried more of the waters on each metal, and other ways of sharing them and their protons, at the minima and saddles of the likelier paths, and a third did so again at those that then seemed to decide the barrier. DFT converged those that seemed clearly lower, and ωB97M-V chose among them. B3LYP-D4 binds each of a metal's ligands about 10 kJ/mol more weakly than ωB97M-V. That, and its liking for H₃O⁺, were then allowed for in choosing those forms, the paths and the side wells. All structures are closed shells, so no path by way of radicals, or of the solid's own electrons and holes, was searched.", "structures_and_vibrations": "B3LYP-D4 in PySCF, in a C-PCM continuum of water with SMD's radii (but at least 2 Å for metals), then converged the lowest candidates, followed each saddle downhill to both its ends by relaxations in short steps, and gave the vibrations, by differences of its forces. Its basis is def2-SVP on H to F, and def2-TZVP on heavier atoms without the main groups' f functions, with diffuse functions on N, chalcogens and halogens. Every structure, vibration and energy here is from DFT or beyond. ", "energies": "Final energies are single points by PySCF, in the def2-TZVPD basis with density fitting, in SMD's continuum of water at 25 °C, with SMD18's radii for Br and I and at least 2 Å for each metal. Elements past Kr have def2's scalar-relativistic core potentials, and there is no other relativity, no spin–orbit coupling and no counterpoise correction. The second continuum is C-PCM, with 1.2 times the van der Waals radii (1.32 Å for H, and at least 2.4 Å for metals) and no surface tensions. The values in a vacuum are on the same structures. There most ions with two or more negative charges don't bind their last electrons, which only the basis holds in. CCSD(T) is a composite estimate of its basis limit in a vacuum, with ωB97M-V's solvation energy added: Hartree–Fock in quadruple zeta, MP2's correlation extrapolated from triple and quadruple zeta (both by PySCF), and Psi4's DLPNO-CCSD(T) less its local MP2 in triple zeta, with its normal cut-offs, but for a tight one on pairs and looser ones on triples. The bases are jun-cc-pV(n+d)Z for H, B to F and Al to Cl, cc-pwCVnZ for the d block, and aug-cc-pwCVnZ less its highest diffuse shell for the heavier p block, with core potentials from Cu on. The d block's outer cores and the heavier p block's d shells are correlated, and other cores are frozen. On 14 small reactions of ours, the local approximation was 0.014 eV (0.6% of their mean size) from canonical CCSD(T) on average, and at most 0.04 eV (3%), and bound every complex a little too weakly.", "charges_and_bond_orders": "Charges, Wiberg's bond orders (both in intrinsic atomic orbitals) and frontier levels are ωB97M-V's in SMD. Atoms are numbered by their lines in that point's own structure, and angles are in degrees.", "free_energies": "A free energy adds to each method's energy the zero-point and thermal terms of a rigid rotor and harmonic oscillator, with Grimme's free-rotor entropy for soft modes, at 1 mol/L. Each state is the lowest arrangement that was found for it, with no symmetry number or entropy of conformers, so values are for one bond. Changes of conformer and of hydrogen bonds, the moves of protons away from an intermediate's centre or within the reactants' and products' complexes, and a metal's uptake of water are all taken to be fast.", "barriers_and_rates": "The barrier is the largest rise in free energy along the path, from the separate reactants, their complex, or any intermediate that is reached before that rise's top. B3LYP-D4, with estimated thermal terms, judges which minima off the path are so reached. But where such a minimum seemed deep enough to raise the barrier, and its way in lay within about 30 kJ/mol of that top, ωB97M-V at 25 °C settles it for all methods. Every method's barrier is along the path that is lowest by ωB97M-V, which needn't be its own lowest. Rates are Eyring's, with no tunnelling or recrossing. The continuum is that of pure water at 25 °C at every temperature, which is a rough stand-in for a hot or concentrated bath, and its own entropy is counted in the energy. Bringing molecules together costs a gas's entropy here, so a barrier from the separate reactants probably grows too fast with temperature, by roughly 15 kJ/mol in 100 K, and these rates give no reliable activation energy."}, "known_errors": "These calculations missed their check against measurements, in every method. On 31 measured rates of molecules in water, ωB97M-V's barriers are 13 kJ/mol (17%) off on average, which is over a hundredfold in rate. It orders 49 of 53 clearly different pairs of molecules' rates rightly, but its differences are about as far off as the measured ones are large. Against 19 etch rates of Si, Ge and their compounds, each taken as one site's barrier, it's 27 kJ/mol (30%) off, and orders only 16 of 21 clear pairs rightly, so it doesn't predict selectivities. Its 22 activation energies are 30 kJ/mol (51%) too low on average. No molecule tested an oxidation, fluoride's attack on Si, or any bond of Si or Ge but Si–O, and nothing tested HfO₂, ZrO₂, a low-k film or any III–V compound but AlN. For metals, ωB97M-V's barriers are 15 kJ/mol (29%) too low on average for eight exchanges on dissolved Al and Ga. Against nine etch rates of metals' oxides they are 44 (54%) too low, and order only 8 of 14 clear pairs rightly. In our own tests, three new searches in place of the one, with an earlier and less thorough way of following them up, moved 102 barriers by 4 kJ/mol (6%) on average, 13 of them by over 10, and by at most 26. Converging and vibrating the structures again in a triple-zeta basis on every atom moved 21 smaller cases' barriers by 1.2 kJ/mol (1.4%) on average, and by at most 4. The forces leave out the grid's response. Adding it, on a finer grid, moved 34 structures' free energies by 0.3 kJ/mol on average (0.4% of a typical barrier), and by at most 3.", "separate_reactants": {"about": "The zero of every level is the cluster alone at 1 mol/L, and the etchant together with its waters at 1 mol/L, each in the continuum. Its metal has taken up no more water there, so the other levels include any that it then binds.", "cluster": {"centre": "Sn6", "centre's_charge": 2.04, "centre's_neighbours": [{"atoms": "Sn6–O5", "group": "O(Sn), which leaves", "length_ang": 1.967, "bond_order": 0.71, "charge": -1.03, "hydrogen_bonds_accepted": 0}, {"atoms": "Sn6–O7", "group": "OH", "length_ang": 1.975, "bond_order": 0.72, "charge": -0.91, "hydrogen_bonds_accepted": 0, "angle_from_the_leaving_atom": 105}, {"atoms": "Sn6–O8", "group": "OH", "length_ang": 1.995, "bond_order": 0.66, "charge": -0.9, "hydrogen_bonds_accepted": 1, "angle_from_the_leaving_atom": 103}, {"atoms": "Sn6–O9", "group": "OH", "length_ang": 1.979, "bond_order": 0.71, "charge": -0.91, "hydrogen_bonds_accepted": 0, "angle_from_the_leaving_atom": 114}], "highest_filled_eV": -11.376, "lowest_empty_eV": -0.592}, "etchant_with_its_waters": {"molecules": "F⁻ + 2 H₂O", "highest_filled_eV": -10.877, "imaginary_modes_counted_as_real_per_cm": ["32i"]}}, "mechanism": "binding first: the metal takes a new group, beside its waters or in place of one, and the bond breaks afterwards", "lowest_path_found": [{"point": "the reactants' complex", "molecules": "Sn₂H₉O₉⁻ + HF", "free_energy_at_25_C_kJ_per_mol": {"ωB97M-V": -63.9, "PBE0-D3(BJ)": -53.8, "r²SCAN-D4": -72.2, "LC-ωPBE-D3(BJ)": -57.1, "ωB97M-V in C-PCM": -87.9}, "energy_without_thermal_terms_by_ωB97M-V_kJ_per_mol": -135.8, "centre": "Sn6", "centre's_charge": 1.97, "centre's_neighbours": [{"atoms": "Sn6–O5", "group": "OH(Sn), which leaves", "length_ang": 2.164, "bond_order": 0.38, "charge": -0.86, "hydrogen_bonds_accepted": 0}, {"atoms": "Sn6–O7", "group": "OH", "length_ang": 2.005, "bond_order": 0.65, "charge": -0.95, "hydrogen_bonds_accepted": 0, "angle_from_the_leaving_atom": 83}, {"atoms": "Sn6–O8", "group": "OH", "length_ang": 2.038, "bond_order": 0.6, "charge": -0.97, "hydrogen_bonds_accepted": 0, "angle_from_the_leaving_atom": 175}, {"atoms": "Sn6–O9", "group": "OH", "length_ang": 2.024, "bond_order": 0.59, "charge": -0.91, "hydrogen_bonds_accepted": 1, "angle_from_the_leaving_atom": 84}, {"atoms": "Sn6–O11", "group": "OH", "length_ang": 1.995, "bond_order": 0.67, "charge": -0.96, "hydrogen_bonds_accepted": 0, "angle_from_the_leaving_atom": 89}]}, {"point": "saddle 1", "what": "Between the two ends of its descents, Sn6–F10 forms and H17 moves from F10 to O3.", "unstable_mode_per_cm": "59i", "that_mode_mostly_changes": ["Sn6–F10"], "free_energy_at_25_C_kJ_per_mol": {"ωB97M-V": -53.5, "PBE0-D3(BJ)": -40.8, "r²SCAN-D4": -62.9, "LC-ωPBE-D3(BJ)": -44.4, "ωB97M-V in C-PCM": -74.8}, "energy_without_thermal_terms_by_ωB97M-V_kJ_per_mol": -122.3, "centre": "Sn6", "centre's_charge": 1.96, "centre's_neighbours": [{"atoms": "Sn6–O5", "group": "OH(Sn), which leaves", "length_ang": 2.159, "bond_order": 0.39, "charge": -0.86, "hydrogen_bonds_accepted": 0}, {"atoms": "Sn6–O7", "group": "OH", "length_ang": 2.005, "bond_order": 0.64, "charge": -0.95, "hydrogen_bonds_accepted": 0, "angle_from_the_leaving_atom": 91}, {"atoms": "Sn6–O8", "group": "OH", "length_ang": 2.039, "bond_order": 0.6, "charge": -0.97, "hydrogen_bonds_accepted": 0, "angle_from_the_leaving_atom": 171}, {"atoms": "Sn6–O9", "group": "OH", "length_ang": 2.013, "bond_order": 0.6, "charge": -0.9, "hydrogen_bonds_accepted": 1, "angle_from_the_leaving_atom": 82}, {"atoms": "Sn6–F10", "group": "FH", "length_ang": 3.124, "bond_order": 0.04, "charge": -0.58, "hydrogen_bonds_accepted": 1, "angle_from_the_leaving_atom": 78}, {"atoms": "Sn6–O11", "group": "OH", "length_ang": 2.013, "bond_order": 0.63, "charge": -0.95, "hydrogen_bonds_accepted": 0, "angle_from_the_leaving_atom": 89}], "other_changing_bonds": [{"atoms": "O3–H17", "length_ang": 1.36, "bond_order": 0.29}, {"atoms": "F10–H17", "length_ang": 1.035, "bond_order": 0.52}]}, {"point": "intermediate 1", "what": "an intermediate with the bond whole, and a new group other than water on the metal", "molecules": "Sn₂H₁₀O₉F⁻", "free_energy_at_25_C_kJ_per_mol": {"ωB97M-V": -111.5, "PBE0-D3(BJ)": -92.3, "r²SCAN-D4": -120.1, "LC-ωPBE-D3(BJ)": -101.4, "ωB97M-V in C-PCM": -132.5}, "energy_without_thermal_terms_by_ωB97M-V_kJ_per_mol": -189.2, "centre": "Sn6", "centre's_charge": 1.98, "centre's_neighbours": [{"atoms": "Sn6–O5", "group": "OH(Sn), which leaves", "length_ang": 2.141, "bond_order": 0.39, "charge": -0.87, "hydrogen_bonds_accepted": 0}, {"atoms": "Sn6–O7", "group": "OH", "length_ang": 2.025, "bond_order": 0.6, "charge": -0.96, "hydrogen_bonds_accepted": 0, "angle_from_the_leaving_atom": 90}, {"atoms": "Sn6–O8", "group": "OH", "length_ang": 2.042, "bond_order": 0.56, "charge": -0.92, "hydrogen_bonds_accepted": 1, "angle_from_the_leaving_atom": 85}, {"atoms": "Sn6–O9", "group": "OH", "length_ang": 2.028, "bond_order": 0.6, "charge": -0.97, "hydrogen_bonds_accepted": 0, "angle_from_the_leaving_atom": 95}, {"atoms": "Sn6–F10", "group": "F", "length_ang": 2.03, "bond_order": 0.44, "charge": -0.7, "hydrogen_bonds_accepted": 0, "angle_from_the_leaving_atom": 168}, {"atoms": "Sn6–O11", "group": "OH₂", "length_ang": 2.257, "bond_order": 0.3, "charge": -0.73, "hydrogen_bonds_accepted": 0, "angle_from_the_leaving_atom": 85}]}, {"point": "saddle 2", "what": "Between the two ends of its descents, Sn6–O5 breaks.", "unstable_mode_per_cm": "62i", "that_mode_mostly_changes": ["O5–Sn6"], "free_energy_at_25_C_kJ_per_mol": {"ωB97M-V": -66.6, "PBE0-D3(BJ)": -51.4, "r²SCAN-D4": -75.7, "LC-ωPBE-D3(BJ)": -57.8, "ωB97M-V in C-PCM": -83.7}, "energy_without_thermal_terms_by_ωB97M-V_kJ_per_mol": -143.7, "centre": "Sn6", "centre's_charge": 1.99, "centre's_neighbours": [{"atoms": "Sn6–O5", "group": "OH(Sn), which leaves", "length_ang": 3.277, "bond_order": 0.04, "charge": -0.92, "hydrogen_bonds_accepted": 0}, {"atoms": "Sn6–O7", "group": "OH", "length_ang": 2.008, "bond_order": 0.64, "charge": -0.95, "hydrogen_bonds_accepted": 0, "angle_from_the_leaving_atom": 171}, {"atoms": "Sn6–O8", "group": "OH", "length_ang": 2.008, "bond_order": 0.63, "charge": -0.94, "hydrogen_bonds_accepted": 0, "angle_from_the_leaving_atom": 70}, {"atoms": "Sn6–O9", "group": "OH", "length_ang": 2.051, "bond_order": 0.55, "charge": -0.92, "hydrogen_bonds_accepted": 1, "angle_from_the_leaving_atom": 94}, {"atoms": "Sn6–F10", "group": "F", "length_ang": 2.032, "bond_order": 0.45, "charge": -0.69, "hydrogen_bonds_accepted": 0, "angle_from_the_leaving_atom": 78}, {"atoms": "Sn6–O11", "group": "OH", "length_ang": 2.037, "bond_order": 0.56, "charge": -0.88, "hydrogen_bonds_accepted": 1, "angle_from_the_leaving_atom": 68}]}, {"point": "the products' complex", "molecules": "SnH₆O₅ + SnH₄O₄F⁻", "free_energy_at_25_C_kJ_per_mol": {"ωB97M-V": -74.9, "PBE0-D3(BJ)": -63.9, "r²SCAN-D4": -86.1, "LC-ωPBE-D3(BJ)": -67.5, "ωB97M-V in C-PCM": -91.7}, "energy_without_thermal_terms_by_ωB97M-V_kJ_per_mol": -153.9, "centre": "Sn6", "centre's_charge": 2.0, "centre's_neighbours": [{"atoms": "Sn6–O5", "group": "OH(Sn), which leaves", "length_ang": 3.891, "bond_order": 0, "charge": -0.96, "hydrogen_bonds_accepted": 0}, {"atoms": "Sn6–O7", "group": "OH", "length_ang": 2.017, "bond_order": 0.6, "charge": -0.91, "hydrogen_bonds_accepted": 1}, {"atoms": "Sn6–O8", "group": "OH", "length_ang": 2.006, "bond_order": 0.65, "charge": -0.94, "hydrogen_bonds_accepted": 0}, {"atoms": "Sn6–O9", "group": "OH", "length_ang": 1.993, "bond_order": 0.67, "charge": -0.97, "hydrogen_bonds_accepted": 0}, {"atoms": "Sn6–F10", "group": "F", "length_ang": 2.043, "bond_order": 0.44, "charge": -0.7, "hydrogen_bonds_accepted": 0}, {"atoms": "Sn6–O11", "group": "OH", "length_ang": 2.071, "bond_order": 0.5, "charge": -0.89, "hydrogen_bonds_accepted": 1}]}], "barrier": {"at_25_C_kJ_per_mol": {"ωB97M-V": 44.8, "PBE0-D3(BJ)": 40.9, "r²SCAN-D4": 44.4, "LC-ωPBE-D3(BJ)": 43.5, "ωB97M-V in C-PCM": 48.9}, "range_over_the_methods_kJ_per_mol": 8.0, "that_range_as_percent_of_ωB97M-V's_barrier": 18, "by_ωB97M-V_it_runs": "from intermediate 1 to saddle 2", "its_parts_by_ωB97M-V_kJ_per_mol": {"energy_in_a_vacuum": 40.8, "the_continuum": 4.7, "zero_point_energy": -2.1, "thermal_enthalpy": -1.3, "minus_T_times_entropy": 2.8}, "the_same_rise_by_the_structures'_B3LYP-D4_kJ_per_mol": 44.5}, "rates": [{"celsius": 25, "barrier_by_ωB97M-V_kJ_per_mol": 44.8, "log10_of_the_rate_per_second_with_1_mol_per_L_of_etchant": {"ωB97M-V": 4.9, "PBE0-D3(BJ)": 5.6, "r²SCAN-D4": 5.0, "LC-ωPBE-D3(BJ)": 5.2, "ωB97M-V in C-PCM": 4.2}}, {"celsius": 80, "barrier_by_ωB97M-V_kJ_per_mol": 45.5, "log10_of_the_rate_per_second_with_1_mol_per_L_of_etchant": {"ωB97M-V": 6.1, "PBE0-D3(BJ)": 6.7, "r²SCAN-D4": 6.2, "LC-ωPBE-D3(BJ)": 6.3, "ωB97M-V in C-PCM": 5.5}}], "another_path": {"mechanism": "binding first: the metal takes a new group, beside its waters or in place of one, and the bond breaks afterwards", "points": ["the reactants' complex", {"point": "saddle 3", "what": "Between the two ends of its descents, Sn6–F10 forms.", "unstable_mode_per_cm": "57i", "that_mode_mostly_changes": ["Sn6–F10"], "free_energy_at_25_C_kJ_per_mol": {"ωB97M-V": -36.5, "PBE0-D3(BJ)": -25.4, "r²SCAN-D4": -47.4, "LC-ωPBE-D3(BJ)": -28.8, "ωB97M-V in C-PCM": -51.1}, "energy_without_thermal_terms_by_ωB97M-V_kJ_per_mol": -107.5, "centre": "Sn6", "centre's_charge": 1.99, "centre's_neighbours": [{"atoms": "Sn6–O5", "group": "O(Sn), which leaves", "length_ang": 1.941, "bond_order": 0.79, "charge": -1.04, "hydrogen_bonds_accepted": 0}, {"atoms": "Sn6–O7", "group": "OH", "length_ang": 2.014, "bond_order": 0.6, "charge": -0.89, "hydrogen_bonds_accepted": 1, "angle_from_the_leaving_atom": 104}, {"atoms": "Sn6–O8", "group": "OH", "length_ang": 1.987, "bond_order": 0.69, "charge": -0.92, "hydrogen_bonds_accepted": 0, "angle_from_the_leaving_atom": 108}, {"atoms": "Sn6–O9", "group": "OH", "length_ang": 1.979, "bond_order": 0.72, "charge": -0.94, "hydrogen_bonds_accepted": 0, "angle_from_the_leaving_atom": 116}, {"atoms": "Sn6–F10", "group": "F", "length_ang": 3.144, "bond_order": 0.04, "charge": -0.71, "hydrogen_bonds_accepted": 2, "angle_from_the_leaving_atom": 81}]}, {"point": "intermediate 2", "what": "an intermediate with the bond whole, and a new group other than water on the metal", "molecules": "Sn₂H₁₀O₉F⁻", "free_energy_at_25_C_kJ_per_mol": {"ωB97M-V": -86.6, "PBE0-D3(BJ)": -69.0, "r²SCAN-D4": -98.3, "LC-ωPBE-D3(BJ)": -75.7, "ωB97M-V in C-PCM": -104.2}, "energy_without_thermal_terms_by_ωB97M-V_kJ_per_mol": -166.5, "centre": "Sn6", "centre's_charge": 1.96, "centre's_neighbours": [{"atoms": "Sn6–O5", "group": "O(Sn), which leaves", "length_ang": 2.038, "bond_order": 0.57, "charge": -1.07, "hydrogen_bonds_accepted": 0}, {"atoms": "Sn6–O7", "group": "OH", "length_ang": 2.077, "bond_order": 0.49, "charge": -0.89, "hydrogen_bonds_accepted": 1, "angle_from_the_leaving_atom": 89}, {"atoms": "Sn6–O8", "group": "OH", "length_ang": 2.045, "bond_order": 0.57, "charge": -0.98, "hydrogen_bonds_accepted": 0, "angle_from_the_leaving_atom": 92}, {"atoms": "Sn6–O9", "group": "OH", "length_ang": 2.043, "bond_order": 0.57, "charge": -0.98, "hydrogen_bonds_accepted": 0, "angle_from_the_leaving_atom": 175}, {"atoms": "Sn6–F10", "group": "F", "length_ang": 2.032, "bond_order": 0.44, "charge": -0.7, "hydrogen_bonds_accepted": 0, "angle_from_the_leaving_atom": 90}, {"atoms": "Sn6–O11", "group": "OH₂", "length_ang": 2.314, "bond_order": 0.26, "charge": -0.74, "hydrogen_bonds_accepted": 0, "angle_from_the_leaving_atom": 91}]}, {"point": "saddle 4", "what": "Between the two ends of its descents, H20 moves from O11 to O5 and H21 moves from O12 to O11.", "unstable_mode_per_cm": "735i", "that_mode_mostly_changes": ["O12–H21", "O5–H20", "O11–H21", "O11–H20"], "free_energy_at_25_C_kJ_per_mol": {"ωB97M-V": -47.9, "PBE0-D3(BJ)": -43.8, "r²SCAN-D4": -70.3, "LC-ωPBE-D3(BJ)": -45.0, "ωB97M-V in C-PCM": -68.6}, "energy_without_thermal_terms_by_ωB97M-V_kJ_per_mol": -114.5, "centre": "Sn6", "centre's_charge": 1.99, "centre's_neighbours": [{"atoms": "Sn6–O5", "group": "O(Sn), which leaves", "length_ang": 2.074, "bond_order": 0.48, "charge": -0.99, "hydrogen_bonds_accepted": 1}, {"atoms": "Sn6–O7", "group": "OH", "length_ang": 2.011, "bond_order": 0.63, "charge": -0.95, "hydrogen_bonds_accepted": 0, "angle_from_the_leaving_atom": 89}, {"atoms": "Sn6–O8", "group": "OH", "length_ang": 2.01, "bond_order": 0.63, "charge": -0.95, "hydrogen_bonds_accepted": 0, "angle_from_the_leaving_atom": 90}, {"atoms": "Sn6–O9", "group": "OH", "length_ang": 1.992, "bond_order": 0.68, "charge": -0.97, "hydrogen_bonds_accepted": 0, "angle_from_the_leaving_atom": 96}, {"atoms": "Sn6–F10", "group": "F", "length_ang": 2.04, "bond_order": 0.43, "charge": -0.7, "hydrogen_bonds_accepted": 0, "angle_from_the_leaving_atom": 175}], "other_changing_bonds": [{"atoms": "O5–H20", "length_ang": 1.348, "bond_order": 0.31}, {"atoms": "O11–H20", "length_ang": 1.11, "bond_order": 0.53}, {"atoms": "O11–H21", "length_ang": 1.126, "bond_order": 0.51}, {"atoms": "O12–H21", "length_ang": 1.32, "bond_order": 0.33}]}, "intermediate 1", "saddle 2", "the products' complex"], "barrier_at_25_C_kJ_per_mol": {"ωB97M-V": 44.8, "PBE0-D3(BJ)": 40.9, "r²SCAN-D4": 44.4, "LC-ωPBE-D3(BJ)": 43.5, "ωB97M-V in C-PCM": 48.9}}, "net_reaction": {"about": "That bond's reaction with the neutral reagent, between separate molecules in the continuum with no explicit water, each at 1 mol/L but for water, which is pure. Against eight measured equilibria, ωB97M-V's net reactions are 28 kJ/mol (109%) too favourable for the four in which HF replaces a borate's OH, and 6 (47%) off on average for the rest. Against the NBS tables (Wagman et al., J. Phys. Chem. Ref. Data 11, Suppl. 2, 1982), ωB97M-V in SMD hydrates a lone HF 14 kJ/mol (43%) too weakly, and a water 4 kJ/mol (16%) too strongly, which by itself makes the side with HF too high.", "smiles": "F + [OH][Sn]([OH])([OH])[O][Sn]([OH])([OH])[OH] >> [OH][Sn]([OH])([OH])[F] + [OH][Sn]([OH])([OH])[OH]", "free_energy_at_25_C_kJ_per_mol": {"ωB97M-V": -36.4, "PBE0-D3(BJ)": -34.4, "r²SCAN-D4": -37.4, "LC-ωPBE-D3(BJ)": -36.9, "CCSD(T)": -28.8, "ωB97M-V in C-PCM": -29.8}, "energy_without_thermal_terms_by_ωB97M-V_kJ_per_mol": -13.9}, "starts_in_the_search": 11690, "series": ["M(OH)₃–OM(OH)₃, in which what changes is the element M", "Sn(OH)₃ bound to a metal through O, in which what changes is the group that leaves", "Sn(OH)₃–OSn(OH)₃ with each etchant"], "structures_ang": {"the separate cluster": ["O -0.421 2.334 -2.634", "Sn 0.180 0.632 -1.827", "O -1.184 -0.805 -1.900", "O 1.748 0.266 -2.974", "O 0.705 0.895 0.064", "Sn 0.072 -0.106 1.635", "O -0.636 1.274 2.857", "O -1.339 -1.302 0.886", "O 1.493 -1.067 2.622", "H -1.204 2.687 -2.177", "H -1.347 -1.128 -0.982", "H 2.152 -0.593 -2.761", "H -0.697 0.946 3.771", "H -1.331 -2.187 1.290", "H 1.810 -1.846 2.132"], "the reactants' complex": ["O -1.706 -0.851 -0.408", "Sn 0.010 -1.821 0.055", "O 1.605 -1.309 -1.064", "O 0.221 -2.823 1.774", "O 0.605 -0.123 1.206", "Sn 0.665 1.963 0.631", "O 1.293 2.223 2.517", "O 0.742 3.963 0.251", "O -1.324 1.721 0.340", "F -2.750 -1.190 -2.558", "O 1.835 1.455 -0.903", "O -0.524 -3.494 -0.968", "H -1.664 0.115 -0.170", "H 1.631 -1.814 -1.892", "H -0.029 -3.753 1.653", "H 1.434 3.168 2.692", "H -2.301 -1.045 -1.654", "H -1.719 2.493 -0.095", "H 1.831 0.477 -1.037", "H 0.402 -0.231 2.149", "H -0.932 -3.264 -1.818", "H 0.675 4.139 -0.701"], "saddle 1": ["O -0.145 1.047 -2.314", "Sn -0.994 -0.621 -1.643", "O -2.221 -0.373 -0.021", "O -2.520 -0.627 -2.992", "O 0.558 -0.852 -0.183", "Sn 1.532 0.398 1.282", "O 3.290 -0.505 0.943", "O 2.265 1.823 2.543", "O 1.129 1.833 -0.071", "F -1.488 1.016 1.786", "O 0.595 -0.650 2.724", "O -0.489 -2.495 -2.139", "H 0.378 1.442 -1.572", "H -3.141 -0.199 -0.281", "H -2.876 0.267 -3.115", "H 3.200 -1.198 0.269", "H -1.827 0.435 1.000", "H 1.272 2.720 0.295", "H -0.326 -0.335 2.755", "H 0.587 -1.777 0.112", "H -1.086 -2.827 -2.829", "H 2.307 1.482 3.450"], "intermediate 1": ["O -1.961 0.538 -3.336", "Sn -1.347 0.365 -1.399", "O -3.241 0.360 -0.741", "O -0.433 -1.441 -1.600", "O -0.880 0.126 0.690", "Sn 0.972 -0.090 1.742", "O 0.288 -1.791 2.602", "O 1.559 1.532 0.651", "O 0.364 0.954 3.371", "F 2.883 -0.400 2.353", "O 1.589 -1.403 0.013", "O -0.111 1.925 -1.461", "H -1.220 0.793 -3.908", "H 2.377 -1.075 -0.452", "H -0.320 -1.689 -2.531", "H 0.497 -2.561 2.053", "H 0.854 -1.479 -0.686", "H 0.529 1.900 3.244", "H -3.853 0.437 -1.491", "H -1.586 -0.355 1.151", "H 0.533 1.859 -0.708", "H 2.506 1.495 0.444"], "saddle 2": ["O -1.598 0.031 1.428", "Sn -1.883 -0.680 -0.706", "O -3.801 -0.873 -0.184", "O -0.635 -2.190 -0.362", "O -1.034 1.111 -1.019", "Sn 1.966 0.727 0.244", "O 3.820 0.810 1.012", "O 1.959 0.176 -1.687", "O 1.619 -1.212 0.813", "F 2.027 2.648 -0.416", "O 0.620 1.330 1.648", "O -2.395 -1.146 -2.614", "H -1.593 -0.687 2.083", "H -3.940 -0.610 0.739", "H 0.176 -1.859 0.109", "H 4.209 1.690 0.880", "H -0.728 0.550 1.556", "H 1.519 -1.280 1.776", "H 0.457 2.286 1.584", "H -0.899 1.246 -1.971", "H -1.605 -1.301 -3.156", "H 1.737 -0.766 -1.758"], "the products' complex": ["O 1.917 1.189 -3.129", "Sn 0.381 0.521 -2.033", "O -0.732 1.779 -0.916", "O 1.819 0.879 -0.391", "O 0.293 -1.413 -1.584", "Sn -0.664 -0.742 2.128", "O 0.520 -2.025 1.116", "O -0.618 -0.507 4.119", "O -1.998 0.305 1.080", "F -2.035 -2.237 2.373", "O 0.905 0.597 1.941", "O -0.842 0.450 -3.658", "H 1.674 1.191 -4.069", "H -1.463 2.129 -1.452", "H 1.446 0.765 0.575", "H 0.138 -2.917 1.136", "H 0.693 1.462 2.325", "H -1.538 0.874 0.416", "H 2.626 0.342 -0.448", "H 0.446 -1.590 -0.623", "H -1.687 0.026 -3.442", "H -1.283 -1.079 4.536"], "saddle 3": ["O 0.731 -1.956 2.720", "Sn -0.355 -0.985 1.302", "O -1.738 -0.334 2.650", "O 1.404 -1.460 -0.096", "O -1.213 0.124 -0.186", "Sn -0.515 1.118 -1.700", "O 1.382 0.468 -1.893", "O -1.551 0.602 -3.316", "O -0.575 3.091 -1.562", "F 0.785 2.776 0.634", "O -1.205 -2.729 0.660", "O 0.965 0.677 1.770", "H 0.497 -2.897 2.726", "H -2.379 0.247 2.212", "H 1.295 -2.334 -0.505", "H 1.646 0.325 -2.817", "H -1.583 1.326 -3.964", "H 1.500 -0.807 -0.853", "H -1.799 -2.551 -0.086", "H -0.073 3.253 -0.719", "H 1.904 0.434 1.779", "H 0.878 1.614 1.245"], "intermediate 2": ["O 1.617 3.146 -1.116", "Sn 0.638 1.402 -1.109", "O -0.399 1.914 -2.784", "O 1.445 -0.328 -1.804", "O -0.840 0.936 0.100", "Sn -1.104 -0.702 1.284", "O 0.719 -0.300 2.194", "O -2.765 -1.287 0.244", "O -1.218 -2.392 2.426", "F -2.123 0.429 2.630", "O 0.151 -1.988 -0.175", "O 2.101 1.015 0.544", "H 1.276 3.712 -1.829", "H -1.102 1.269 -2.961", "H 1.189 -0.469 -2.730", "H 1.117 -1.097 2.578", "H 0.665 -1.461 -0.858", "H -2.045 -2.863 2.243", "H -0.413 -2.600 -0.675", "H 2.427 1.830 0.958", "H 1.623 0.467 1.285", "H -2.960 -0.631 -0.443"], "saddle 4": ["O 0.919 2.686 0.422", "Sn 0.722 0.825 1.151", "O 1.184 0.340 3.048", "O 2.574 0.299 0.428", "O -0.196 -0.573 0.034", "Sn 0.111 -1.190 -1.922", "O -1.040 0.335 -2.552", "O -0.762 -2.953 -1.514", "O 2.094 -1.003 -1.905", "F 0.254 -1.856 -3.846", "O -2.475 -0.430 0.876", "O -1.209 1.344 1.911", "H 0.142 3.218 0.657", "H 2.104 0.033 3.087", "H 3.159 1.070 0.365", "H -1.130 0.304 -3.518", "H -0.957 -3.008 -0.564", "H 2.364 -0.535 -1.072", "H -3.083 -0.089 0.199", "H -1.496 -0.619 0.387", "H -2.055 0.446 1.445", "H -1.224 1.357 2.882"]}, "run_times": ["search by a learned potential (OrbMol-v2) plus a model of solvation, 5 runs (7 to 22 atoms): 68 to 1,149 s each on 16 vCPUs (AMD EPYC, Intel Xeon).", "convergence of saddles, with the descents to their ends, by B3LYP-D4 in C-PCM water, in PySCF, 5 runs (22 atoms): 573 to 755 s each on 8 vCPUs (AMD EPYC).", "relaxation of the lowest candidates by B3LYP-D4 in C-PCM water, in PySCF, 5 runs (15 to 22 atoms): 288 to 599 s each on 8 vCPUs (AMD EPYC, Intel Xeon).", "vibrations by B3LYP-D4 in C-PCM water, in PySCF, 10 runs (15 to 22 atoms): 254 to 1,074 s each on 16 vCPUs (AMD EPYC, Intel Xeon).", "def2-TZVPD single points in PySCF, in four functionals in SMD water, and in ωB97M-V also in C-PCM and a vacuum, 14 runs (2 to 22 atoms): 11 to 1,193 s each on 4 vCPUs (AMD EPYC, Intel Xeon).", "search by a learned potential (OrbMol-v2) plus a model of solvation, 4 runs (2 to 9 atoms): 11 to 398 s each on 4 vCPUs (AMD EPYC).", "relaxation of the lowest candidates by B3LYP-D4 in C-PCM water, in PySCF, 4 runs (2 to 9 atoms): 12 to 130 s each on 4 vCPUs (AMD EPYC, Intel Xeon).", "vibrations by B3LYP-D4 in C-PCM water, in PySCF, 4 runs (2 to 9 atoms): 7 to 149 s each on 4 vCPUs (AMD EPYC, Intel Xeon)."]}